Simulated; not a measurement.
{"property": "adsorption energy", "adsorbate": "HNMe2", "adsorbate_name": "dimethylamine", "adsorbate_formula": "C2H7N", "surface": "TiN(111), with a full layer of NH in the places of the next N", "series": ["Adsorption of ammonia and the methylamines on TiN(111), with a full layer of NH in the places of the next N, changing the number of methyl groups", "Adsorption of the secondary amines on TiN(111), with a full layer of NH in the places of the next N, changing the alkyl groups", "Adsorption of HNMe2 on NHx-ended nitrides, changing the nitride", "Adsorption of HNMe2 on TiN(111), changing how the surface is ended"], "definition": "The energy of the slab with one adsorbate, less those of the relaxed clean slab and the free adsorbate, so that a negative one means binding. It has no zero-point, thermal or spin–orbit term.", "method": "Plane-wave PAW DFT, with a dipole correction and Gaussian smearing of 0.2 eV, extrapolated to none. r²SCAN+rVV10 relaxed the slabs at a cutoff of 570 eV with a shifted 2×2 mesh, and their energies are single points with a shifted 3×3 mesh. rev-vdW-DF2 and vdW-DF2 each relaxed the lowest structure and its references again, with no search of its own (so a looser form may be lower in it) and with the slab scaled to its own lattice, at 510 eV (570 for vdW-DF2). The free adsorbate is in a box, at Γ with 0.01 eV of smearing, relaxed from a conformer that the learned potential OrbMol chose. The DFT code's cutoffs are the middle of a smooth edge, and its single points have its search for lower electronic states. The slab's runs have no spin.", "slab": "The slab was cut from the bulk crystal, with 7 atomic layers, of which 4 are Ti. The lowest 3 are held at the bulk's places. A held layer of O covers its back. Its cell has 48 Ti, 48 N, 12 H and 12 O, and one adsorbate on one side, which is 1.08 per nm².", "search": "The learned potential PET-MAD with D3 and another learned potential proposed poses from 240 starts and 48 further moves. DFT took a few steps in 10 trials, and went on to relax 4. The search was for the whole molecule, and didn't look for its reactions, whose products may lie much lower. Starts were put in contact, so a barrier may lie between the gas and a structure here.", "known_errors": "This sort of face wasn't checked against measurements. On others r²SCAN+rVV10 mostly bound small adsorbates too strongly, with mean errors of 23% for atoms, radicals and CO on bare metals, 31% for other molecules there and 41% on bare conducting compounds. Against the RPA on its own structures, on Cu, Ru, Mo and TiN, r²SCAN+rVV10 bound molecules more strongly by 0.42 eV on average (44%, in 38 cases), and atoms and radicals by 0.45 eV (12%, in 17). rev-vdW-DF2 did so by 21% and 13%. In 70 random cases, two searches that were at least as thorough as this one differed by over 0.05 eV in five (by up to 1.2 eV, or about 50%), and in a sixth only one of them found a minimum with the molecule whole. So a lower structure is missed in a few per cent or more. In 25 cases, 1.3 to 2 times the area moved the energy by 0.02 eV on average (1%), and 0.19 at most. On ten metallic faces two more held layers moved CO's and O's energies by 0.06 eV on average (2%), and by 0.13 at most.", "notes": ["The full, ordered layer is an idealised ending."], "adsorption_energy_eV": {"r²SCAN+rVV10": -0.43, "rev-vdW-DF2": -0.36, "vdW-DF2": -0.35}, "agreement": "The 3 functionals agree on the sign. They span 0.08 eV, or 19% of r²SCAN+rVV10's value.", "in_r²SCAN+rVV10": {"geometry": {"about": "A bond here is a distance within 0.4 Å of the sum of two covalent radii, or 0.3 Å with H.", "binding": "No atom of it is within bonding distance of the surface, and it has no ordinary hydrogen bond.", "pair_that_comes_nearest_to_a_bond_ang": {"adsorbate H to surface H": 1.99}, "height_of_its_lowest_N_over_the_outermost_N_ang": 2.8, "largest_move_in_the_slab_but_for_H_ang": {"Ti": 0.02}, "shortest_distance_to_its_periodic_images_ang": 6.69}, "parts_of_the_energy_eV": {"straining_the_slab": 0.04, "straining_the_adsorbate": 0.0, "joining_the_two_in_those_shapes": -0.47}, "rVV10's_term_within_the_whole_eV": -0.25, "bader_charges_e": {"net_on_the_adsorbate's_atoms": -0.02}, "dipole_of_the_free_adsorbate_debye": 0.97, "work_function_clean_and_covered_eV": [2.49, 2.77], "other_relaxed_structures": [{"binding": "No atom of it is within bonding distance of the surface. It accepts 1 hydrogen bond.", "energy_from_the_same_zero_eV": -0.4}], "structure": {"about": "In Å, from the slab's nearest atom, with z along the outward normal.", "cell_ang": [[10.347, 0.0, 0.0], [-5.174, 8.961, 0.0], [0.0, 0.0, 31.0]], "adsorbate": ["C -1.57 0.34 2.24", "N -0.88 1.54 1.80", "C 0.51 1.54 2.24", "H -2.59 0.33 1.84", "H -1.08 -0.60 1.93", "H -1.64 0.33 3.33", "H -0.91 1.58 0.79", "H 1.02 2.42 1.83", "H 1.07 0.64 1.93", "H 0.55 1.60 3.33"], "nearest_atoms_of_the_slab": ["H 0.00 0.00 0.00", "H -0.10 3.28 0.01", "H -2.79 1.72 0.01", "N -0.07 0.14 -1.00", "H 2.52 1.63 0.02", "H -2.67 -1.36 0.02", "N -2.67 1.65 -1.00", "N -0.08 3.15 -1.00", "H 2.50 -1.37 0.02", "H -0.07 -2.85 0.02", "H 2.51 4.63 0.02", "H -5.27 0.15 0.02", "N 2.51 1.65 -0.99", "N -2.67 -1.34 -0.99", "Ti -1.80 0.16 -2.05", "Ti 0.78 1.65 -2.05", "Ti -1.80 3.14 -2.07", "H -2.66 4.61 0.02", "N 2.51 -1.34 -1.00", "N -0.08 -2.83 -1.00", "N 2.51 4.64 -1.00", "N -5.25 0.15 -1.00"]}}, "as_the_other_functionals_relaxed_it": {"rev-vdW-DF2": {"lattice_longer_by_percent": 0.1, "distance_from_its_H_to_H_ang": 2.0}, "vdW-DF2": {"lattice_longer_by_percent": 2.5, "distance_from_its_H_to_H_ang": 2.11}}, "orbital_levels_from_the_vacuum_eV": {"about": "An empty level within 1.2 eV of the vacuum is left out.", "r²SCAN+rVV10": {"free_adsorbate": {"highest_filled": -5.28}}}, "runs_below": "They are those on the slab with its adsorbate, and any that ran out of memory. The references' had like inputs, and are left out with their warnings. The first steps were stopped after six on purpose, which the DFT code can call a failure.", "run_times": ["relaxations with a learned potential, and not DFT (130 atoms): 28 s on one shared H100.", "search for poses with the learned potential PET-MAD-S 1.6.0 and D3 (130 atoms): 980 s on 16 vCPUs (Intel Xeon).", "r²SCAN+rVV10 first steps from several poses in the DFT code, 3 runs (130 atoms): 658 to 1,517 s each on 8 vCPUs (AMD EPYC).", "r²SCAN+rVV10 relaxation, 4 runs (130 atoms): 112 to 131 s each on 8 vCPUs (AMD EPYC).", "run in the DFT code that needed more memory, 2 runs: 398 to 857 s each on 8 vCPUs (AMD EPYC).", "r²SCAN+rVV10 single point (130 atoms): 489 s on 16 vCPUs (AMD EPYC).", "r²SCAN+rVV10 single point, 3 runs (130 atoms): 665 to 789 s each on 8 vCPUs (AMD EPYC).", "rev-vdW-DF2 relaxation (130 atoms): 552 s on 8 vCPUs (Intel Xeon).", "rev-vdW-DF2 single point (130 atoms): 157 s on 8 vCPUs (AMD EPYC).", "vdW-DF2 relaxation (130 atoms): 587 s on 8 vCPUs (AMD EPYC).", "vdW-DF2 single point (130 atoms): 260 s on 8 vCPUs (AMD EPYC)."]}